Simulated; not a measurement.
{"formula": "La4RhIrSe2", "space_group": "P2/m", "property": "plasma frequency and Fermi velocity", "method": {"name": "r²SCAN+rVV10", "program": "The DFT code and BoltzTraP2 26.3.1", "known_error": "In our tests on 28 metals, its plasma frequencies missed the measured ones by 13% in the median and were mostly too high, most of all in the magnets Fe and FeSn, at 1.7 and 2.6 times the measured."}, "notes": ["BoltzTraP2 interpolated the bands from 259 irreducible k-points. The sums over the Fermi surface are at 300 K, without spin–orbit coupling. The plasma frequency is Drude's, unscreened. All electrons are taken to have one mean free path λ, which isn't calculated. Correlations that make electrons heavier are left out."], "structure": {"cell": {"a": 7.217, "b": 4.164, "c": 7.676, "beta": 108.14}, "sites": [["La", "2m", 0.2588, 0, 0.7748], ["La", "2n", 0.2434, 0.5, 0.2253], ["Rh", "1a", 0, 0, 0], ["Ir", "1e", 0.5, 0.5, 0], ["Se", "1f", 0, 0.5, 0.5], ["Se", "1g", 0.5, 0, 0.5]], "relaxed_in": "r²SCAN+rVV10", "starting_structure": "a calculated one from the Alexandria database"}, "values": {"plasma_frequency_eV": 3.54, "rms_fermi_velocity_1e5_m_per_s": 4.58, "resistivity_times_mean_free_path_1e-16_ohm_m2": 19.0, "lowest_plasma_frequency_eV": 3.47, "highest_plasma_frequency_eV": 3.65, "resistivity_times_mean_free_path_along_best_axis_1e-16_ohm_m2": 16.3, "resistivity_times_mean_free_path_along_worst_axis_1e-16_ohm_m2": 20.8}, "ground_state": {"method": "r²SCAN+rVV10", "program": "dft", "energy_above_hull_meV_per_atom": 55, "magnetic_order": "none"}, "notes_on_the_results": {"notes": ["The plasma frequency is 3.65 eV normal to the ab plane, 3.50 along b and 3.47 along a, with a root mean square of 3.54. On their own k-mesh, these sums have 0.63 states per eV and atom at the Fermi level.", "The resistivity times λ is 16.3 × 10⁻¹⁶ Ω m² at 2° from the normal to the ab plane, 20.7 along b and 20.8 at 2° from a, with a harmonic mean of 19.0."]}, "run_times": {"this_property": ["r²SCAN+rVV10 single point with band energies, 3 runs (8 atoms, 200 k-points): from 14 s (bands at 100 k-points) to 19 s (bands at 320 k-points) on 16 vCPUs (AMD EPYC), summing to 49 s.", "BoltzTraP2, band interpolation and Boltzmann transport, 2 runs (8 atoms, 4 bands): 2 s (100 irreducible k-points) and 3 s (259 irreducible k-points) on 4 vCPUs (AMD EPYC).", "Together these used 13 vCPU-minutes."]}}